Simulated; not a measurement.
{"formula": "BaAcMnS4", "space_group": "Cmcm", "property": "magnetocrystalline anisotropy and orbital moments", "method": {"name": "r²SCAN with spin–orbit coupling, in the projected form, by second variation, summed by tetrahedra", "program": "dft", "known_error": "On 20 ferromagnetic metals in our tests, given their measured structures and orders, it had the measured easy direction for 16 and the anisotropy constant within a factor of two for 10, but another order can reverse its sign. r²SCAN has no unique form for spins that can tilt. On 60 random magnets with small cells, in the DFT code but with smearing, older PAW data and coarser k-meshes, the spin–orbit part in its multicollinear form, which we trust less, differed from the projected form's by a median of 21%, and had the other sign for 6. In the projected form, second variation came within 10% of self-consistent runs for 56 of the 58 of those that had both."}, "notes": ["The anisotropy field is 2K/M, the magnetic hardness is √(K/μ₀M²), and the bound on the energy product is for a coercivity as large as that field.", "With so heavy an element, second variation can be a third off a self-consistent result.", "The anisotropy is for 0 K, and includes the dipolar energy. We haven't tested the orbital moments against measurements.", "An element's sites are numbered as they come in the structure.", "The remaining notes are on the crystal's structure and ground state.", "Without a U, r²SCAN can turn an insulating sulfide or selenide with moments into a metal, as r²SCAN did GaV₄S₈ in our tests, though most such metals had no gap in HSE06 either.", "r²SCAN can give a metal moments that are too large, or that the real one lacks, and can choose the wrong order."], "values": {"anisotropy_constant_MJ_per_m3": 0.059, "anisotropy_energy_meV_per_magnetic_atom": 0.063, "easy_axis": "b", "hard_axis": "a", "direction_is_clear_of_the_k_point_error": true, "anisotropy_field_T": 0.55, "magnetic_hardness_parameter": 1.0, "bound_on_the_energy_product_kJ_per_m3": 15, "spin_magnetisation_T": 0.27, "orbital_moments_μB": {"spins along b": {"Mn": 0.007}, "spins along c": {"Mn": 0.005}}}, "structure": {"cell": {"a": 6.64, "b": 15.494, "c": 6.655}, "sites": [["Ba", "4c", 0, 0.1079, 0.25], ["Mn", "4c", 0, 0.7532, 0.25], ["Ac", "4c", 0, 0.384, 0.25], ["S", "4c", 0, 0.577, 0.25], ["S", "4c", 0, 0.9102, 0.25], ["S", "8d", 0.25, 0.25, 0]], "relaxed_in": "r²SCAN", "starting_structure": "a calculated one from the Alexandria database"}, "ground_state": {"method": "r²SCAN", "program": "dft", "energy_above_hull_meV_per_atom": 22, "magnetic_order": "ferromagnetic"}, "notes_on_the_results": {"notes": ["Spin–orbit coupling is added to the collinear state by second variation. In r²SCAN the spin moments within atomic spheres are Mn 3.66, S2 −0.03 μB.", "The easiest direction is b. Spins along c cost 0.063 meV per magnetic atom more, and along a, the hardest, 0.093. The barrier between the first two is K = 0.059 MJ/m³, to within about 0.002 from the k-points and how they are summed.", "In meV per magnetic atom, the energy along c less that along b is made of +0.093 from spin–orbit coupling in second variation with smearing, −0.002 from removing the smearing and −0.028 from the dipolar fields between the atoms (without a sample's shape). Half the change in each element's spin–orbit energy is Ba +0.005, Mn +0.092, Ac −0.004, S +0.000. That splits what two elements cause together equally between them, and would add up to the first part if second order were exact.", "Orbital moments are means over a site's atoms, projected on orthogonalised (Löwdin) atomic orbitals, in second variation, and positive where parallel to the atom's spin.", "The dipolar part is summed over the spin density of the run without spin–orbit coupling. It leaves out each atom's field on itself, taking an atom to be all the points that lie nearest to it. With touching spheres as the atoms, it would be −0.024 meV per magnetic atom, in place of −0.028.", "In its projected form, r²SCAN sees the spin density only along the direction that is being tested, so a tilt of the spins away from that direction has no exchange field.", "The finest k-mesh has 1,296 points. The directions' energies are summed on it by tetrahedra, which have no smearing but converge more slowly with the k-mesh. The density, the spin and orbital moments and the elements' shares have a Gaussian smearing of 0.1 eV. The PAW data and the cutoff, of 528 eV, are the defaults of the DFT code."]}, "run_times": {"this_property": ["r²SCAN single point (14 atoms, 162 k-points, spin-polarised): 52 s on 8 vCPUs (Intel Xeon).", "NumPy and SciPy, dipolar sum over the spin density: 9 s on 8 vCPUs (Intel Xeon).", "r²SCAN single point with force-theorem magnetic anisotropy, continued from the converged state (14 atoms, 162 k-points, 1,296-point k-mesh for the non-self-consistent bands, spin-polarised): 4.6 min on 8 vCPUs (Intel Xeon).", "Together these used 45 vCPU-minutes."]}}